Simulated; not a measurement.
{"formula": "Sc6FeIr5", "space_group": "Immm", "property": "relaxed structure and formation energy", "method": {"name": "r²SCAN", "program": "our DFT code", "known_error": "On magnetic metals in our tests, it missed measured formation enthalpies by 0.08 eV per atom and volumes by 2% on average. Its competing phases and elements may have used any of our builds. Put on one zero, their energies agreed within 0.13 meV per atom in nine of ten, but about one magnetic run in fifty ended in another state."}, "notes": ["A learned potential took the relaxation's first steps, and DFT finished it. No distortion of lower symmetry was looked for, except any that an order of spins or orbitals brings, so the crystal may be unstable against one.", "The hull is built from a list of measured and predicted phases of these elements, in the same method. Most of those were relaxed by a learned potential and then loosely by DFT, which in a few left the potential's cell as it was.", "In our tests the cohesive energies of 22 transition metals missed by 0.4 eV per atom on average, and a compound carries its elements' errors in proportion.", "The states at the Fermi level are averaged over about 0.1 eV.", "A label such as Sc1 counts that element's sites, in the structure's order.", "The formation energy is relative to hcp Sc (ferromagnetic in r²SCAN, unlike the real metal; the moments lower that metal by about 40 meV per Sc atom), ferromagnetic bcc Fe and fcc Ir.", "Our list of phases has no other structure of this formula, so none was compared.", "r²SCAN puts the magnetic metals Cr, Fe and Co too low in energy beside many of their compounds, so one that has been made can seem unstable, most of all where that element is among its competing phases. In our tests, the formation energies of CoSb, Co₂P, Zr₂Co, HfCo₂, FeGe, FeSi and Cr₃Si lay about 0.1 to 0.2 eV per atom above measured ones, but those of Pt's alloys with Cr or Fe (CrPt₃, FePt, FePt₃ and Fe₃Pt) lay about as far below.", "r²SCAN can give a metal moments that are too large, or that the real one lacks, and can choose the wrong order."], "caution": "Some of these results are doubtful; see the notes after them.", "structure": {"cell": {"a": 4.566, "b": 6.361, "c": 13.712}, "sites": [["Sc", "4g", 0, 0.2499, 0], ["Sc", "8l", 0, 0.2502, 0.3328], ["Fe", "2b", 0, 0.5, 0.5], ["Ir", "2c", 0.5, 0.5, 0], ["Ir", "4i", 0, 0, 0.1655], ["Ir", "4j", 0.5, 0, 0.3335]], "relaxed_in": "r²SCAN", "before_relaxation": {"source": "a calculated one from the Alexandria database", "space_group": "Immm", "cell": {"a": 4.564, "b": 6.381, "c": 13.66}, "sites": [["Sc", "4g", 0, 0.2452, 0], ["Sc", "8l", 0, 0.2526, 0.3358], ["Fe", "2b", 0, 0.5, 0.5], ["Ir", "2c", 0.5, 0.5, 0], ["Ir", "4i", 0, 0, 0.1669], ["Ir", "4j", 0.5, 0, 0.3332]]}}, "values": {"formation_energy_eV_per_atom": -0.939, "energy_above_hull_meV_per_atom": 30, "cohesive_energy_eV_per_atom": 6.31, "band_gap_eV": 0.0, "states_at_fermi_level_per_eV_per_atom": 0.21, "unenhanced_sommerfeld_coefficient_mJ_per_K2_per_mol_of_atoms": 0.49, "density_g_per_cm3": 10.73, "volume_Å3_per_atom": 16.59, "magnetic_order": "antiferromagnetic", "kind_of_order_is_decided_in_this_method": true, "net_moment_μB_per_formula_unit": 0.0, "formation_energy_with_spin_orbit_eV_per_atom": -0.923, "band_gap_with_spin_orbit_eV": 0.0, "states_at_fermi_level_with_spin_orbit_per_eV_per_atom": 0.21, "dimensions_of_bonding": 3, "is_polar": false, "nearest_neighbours_Å": {"Sc–Ir": 2.77, "Sc–Fe": 2.78}, "neighbours": {"Sc1": "6 Ir (2 at 2.77 and 4 at 2.78 Å), 2 Fe at 2.78 Å and 6 Sc (2 at 3.18 and 4 at 3.24 Å)", "Sc2": "7 Ir (5 at 2.78 and 2 at 2.79 Å), 1 Fe at 2.79 Å and 6 Sc (2 at 3.18, 2 at 3.22 and 2 at 3.24 Å)", "Fe": "8 Sc (4 at 2.78 and 4 at 2.79 Å) and 6 Ir (2 at 3.18 and 4 at 3.22 Å)", "Ir1": "8 Sc (4 at 2.78 and 4 at 2.79 Å), 2 Fe at 3.18 Å and 4 Ir at 3.23 Å", "Ir2": "8 Sc (2 at 2.77, 4 at 2.78 and 2 at 2.79 Å), 4 Ir (2 at 3.18 and 2 at 3.24 Å) and 2 Fe at 3.22 Å", "Ir3": "8 Sc at 2.78 Å and 6 Ir (2 at 3.18, 2 at 3.23 and 2 at 3.24 Å)"}, "lowest_mixture_of_other_formulas": [{"formula": "ScIr", "space_group": "Pm-3m", "share_of_atoms": 0.786, "formation_energy_eV_per_atom": -1.122, "structure_is_from": "the Materials Project"}, {"formula": "ScFe2", "space_group": "Fd-3m", "share_of_atoms": 0.125, "formation_energy_eV_per_atom": -0.164, "structure_is_from": "the Materials Project"}, {"formula": "Sc11Ir4", "space_group": "Fm-3m", "share_of_atoms": 0.089, "formation_energy_eV_per_atom": -0.746, "structure_is_from": "the Materials Project"}], "energy_above_that_mixture_meV_per_atom": 30}, "notes_on_the_results": {"notes": ["The values with spin–orbit coupling rest on a further run, with no atom moved and the spins started along c. All the others leave it out. In our tests on six compounds, our DFT code and VASP differed by 0.01 eV per atom on average in the coupling's effect on the formation energy. The coupling's change in the states at the Fermi level is only rough, above all near a band's edge, since its tetrahedra aren't corrected for the bands' curvature.", "In its magnetic order, a distortion strains the crystal by up to 1.6% and shifts atoms by up to 0.03 Å, which is averaged out in the structure that is given."]}, "run_times": {"relaxation_and_ground_state": ["The learned potential PET-OMat, first guess at the structure, which DFT may not use (12 atoms): 8 s on 4 vCPUs (AMD EPYC).", "Our DFT code, r²SCAN single point, 2 runs (12 atoms): 14 s (240 k-points, light settings) and 19 s (48 k-points, spin-polarised) on 4 vCPUs (AMD EPYC).", "Our DFT code, r²SCAN single point, 16 runs (spin-polarised): from 8 s (12 atoms, 192 k-points, light settings) to 84 s (24 atoms, 294 k-points) on 16 vCPUs (AMD EPYC), summing to 8.2 min.", "Our DFT code, r²SCAN relaxation, 8 runs (spin-polarised): from 21 s (12 atoms, 192 k-points, 4 steps) to 1.9 min (24 atoms, 294 k-points, 4 steps) on 16 vCPUs (AMD EPYC), summing to 6.6 min.", "Our DFT code, r²SCAN relaxation, 3 runs (24 atoms, spin-polarised): from 3.1 min (240 k-points, 4 steps) to 3.6 min (108 k-points, 5 steps) on 16 vCPUs (Intel Xeon), summing to 9.9 min.", "Our DFT code, r²SCAN relaxation, 2 runs (12 atoms, spin-polarised): 1.8 min (192 k-points, 5 steps) and 6.7 min (480 k-points, 4 steps) on 4 vCPUs (Intel Xeon).", "Our DFT code, r²SCAN single point, 5 runs (spin-polarised): from 30 s (12 atoms, 48 k-points) to 9.1 min (24 atoms, 240 k-points) on 4 vCPUs (Intel Xeon), summing to 21 min.", "Our DFT code, r²SCAN single point with band energies (24 atoms, 240 k-points, bands at 164 k-points, spin-polarised): 7.4 min on 16 vCPUs (Intel Xeon).", "Our DFT code, r²SCAN single point with density of states (24 atoms, 50 k-points, 400-point k-mesh for the density of states, spin-polarised): 2.4 min on 16 vCPUs (Intel Xeon).", "Our DFT code, r²SCAN+SOC single point with density of states (24 atoms, 50 k-points, 400-point k-mesh for the density of states): 66 min on 16 vCPUs (Intel Xeon).", "Together these used 29 vCPU-hours."]}}